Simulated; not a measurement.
{"formula": "LaCoSi2", "space_group": "R-3m", "property": "plasma frequency and Fermi velocity", "method": {"name": "r²SCAN", "program": "The DFT code and BoltzTraP2 26.3.1", "known_error": "In our tests on 28 metals, its plasma frequencies missed the measured ones by 13% in the median and were mostly too high, most of all in the magnets Fe and FeSn, at 1.7 and 2.6 times the measured."}, "notes": ["BoltzTraP2 interpolated the bands from 826 irreducible k-points. The sums over the Fermi surface are at 300 K, without spin–orbit coupling. The plasma frequency is Drude's, unscreened. All electrons are taken to have one mean free path λ, which isn't calculated. Correlations that make electrons heavier are left out."], "values": {"plasma_frequency_eV": 3.27, "rms_fermi_velocity_1e5_m_per_s": 4.32, "resistivity_times_mean_free_path_1e-16_ohm_m2": 21.3, "lowest_plasma_frequency_eV": 2.04, "highest_plasma_frequency_eV": 3.74, "resistivity_times_mean_free_path_along_best_axis_1e-16_ohm_m2": 17.0, "resistivity_times_mean_free_path_along_worst_axis_1e-16_ohm_m2": 42.5}, "structure": {"cell": {"a": 3.908, "c": 16.272}, "sites": [["La", "3a", 0, 0, 0], ["Co", "3b", 0, 0, 0.5], ["Si", "6c", 0, 0, 0.2026]], "relaxed_in": "r²SCAN", "starting_structure": "a calculated one from the Alexandria database"}, "ground_state": {"method": "r²SCAN", "program": "dft", "energy_above_hull_meV_per_atom": 0, "magnetic_order": "none"}, "notes_on_the_results": {"notes": ["The plasma frequency is 3.74 eV in the ab plane and 2.04 along c, with a root mean square of 3.27. On their own k-mesh, these sums have 0.39 states per eV and atom at the Fermi level.", "The resistivity times λ is 17.0 × 10⁻¹⁶ Ω m² in the ab plane and 42.5 along c, with a harmonic mean of 21.3."]}, "run_times": {"this_property": ["r²SCAN single point with band energies, 4 runs (4 atoms, 700 k-points): from 11 s (bands at 132 k-points) to 23 s (bands at 320 k-points) on 4 vCPUs (AMD EPYC), summing to 60 s.", "r²SCAN single point with band energies (4 atoms, 700 k-points, bands at 826 k-points): 12 s on 16 vCPUs (AMD EPYC).", "BoltzTraP2, band interpolation and Boltzmann transport, 3 runs (4 atoms, 4 bands): from 6 s (132 irreducible k-points) to 9 s (826 irreducible k-points) on 4 vCPUs (AMD EPYC), summing to 21 s.", "Together these used 8.6 vCPU-minutes."]}}